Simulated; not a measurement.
{"material": "Pd(111) on ZrO₂(−111) (baddeleyite structure)", "family": "metal films on oxides and halides", "design": {"metal": "Pd(111)", "substrate": "ZrO2(-111)"}, "interface": "Pd(111) on ZrO₂(−111) (baddeleyite structure)", "metal_structure": "fcc", "model": "A clean film on a clean face, at 0 K. It is strained to a common cell with at least six of its atoms to a layer, and never to a smaller one or a multiple of that, even where the two lattices match, so it usually meets the face at many different sites. The work of adhesion is the work to part them, or twice the metal's surface energy if that is less. The contact angle follows from it by the Young–Dupré equation.", "method": "r²SCAN+rVV10 with PAW at 450 eV, in the DFT code. The learned potential PET-MAD searched for the face's reconstruction and the film's placing, and DFT relaxed the lowest that it found, with the ceramic's lower half held and the film's outer layers rigid. There is no dipole correction. Each material's crystal and surface energy, and an insulator's band edges, were calculated once beforehand, and aren't among this design's timed runs.", "check_against_measurements": {"summary": "The work of adhesion was compared with published wetting, mostly read at second hand (Harding 1970, Ogino 1973, Li 1992, Gladkikh 2015, and others). Nearly all is of liquid drops, whose works were divided by 0.78, the median ratio of the liquids' measured tensions to the calculated surface energies. On 46 pairs, changes were 0.73 J/m² off, against 0.84 for predicting none, but changes of substrate alone were no better than predicting none, and Fe, Co and Ni on silica came out about 1 J/m² too low. So the least change is supported only for a change of metal. A single contact angle, fitted to all pairs, does better, at 0.60. Pairs that reacted in the laboratory were left out, though some are allowed here, such as Ti on MgO. The angle was not scored, and the height and the barrier are unchecked. Three pairs that were found later, on Y₂O₃ and BaTiO₃, were missed by 0.4 to 0.6 J/m², and leave those figures nearly as they are. Only 16 of the listed crystals were compared, so the rest are unchecked, as are films of Sb, Bi and compounds.", "properties": {"work of adhesion": {"bar": "missed, with an error in a change of 0.73 J/m² where at most 0.45 was allowed, and 73% of signs right where 80% were needed", "least_change_taken_as_resolved": "0.8 J/m²"}}, "failed": {"a work of adhesion's change between two substrates": "an error in a change of 0.68 J/m², against a bar of 0.45 and 0.60 for predicting no change"}}, "known_limit": "The work to part is the strained film's, while the metal's surface energy is the unstrained one. The contact angle, the cap on the work of adhesion and any interface energy therefore mix the two, and may be biased where the strain changes the film's area by over 5%, as it does in this cell. The size of that bias wasn't calculated.", "work_of_adhesion_J_per_m2": 1.32, "work_to_part_J_per_m2": 1.32, "work_to_part_before_sides_relax_J_per_m2": 1.61, "work_to_part_by_PET_MAD_J_per_m2": 0.9, "contact_angle_degrees": 108, "metal_surface_energy_J_per_m2": 1.89, "ceramic_surface_energy_mean_of_both_faces_J_per_m2": 1.38, "first_layer_above_highest_ceramic_atom_angstrom": 1.61, "first_layer_to_nearest_ceramic_atom": {"Pd–O": {"least_angstrom": 2.0, "mean_angstrom": 2.48}, "Pd–Zr": {"least_angstrom": 2.71, "mean_angstrom": 3.16}}, "area_angstrom2": 133.0, "film_principal_strains": [0.052, 0.015], "angle_as_laid_between_film_shortest_in_plane_bond_and_face_shortest_repeat_degrees": 21.1, "k_mesh": [4, 2, 1], "electron_barrier_with_HSE06_edges_eV": 2.11, "ceramic_HSE06_gap_on_its_mesh_eV": 5.23, "barrier_range_over_the_middle_atoms_eV": 0.73, "barrier_definition": "The bulk's HSE06 conduction edge, lined up on the electrostatic potential at the slab's middle atoms, less the slab's r²SCAN+rVV10 Fermi level. The range is the span of those atoms' line-ups. That span is between single sites of a thin, relaxed slab, and isn't the mean's error. In 101 test designs the innermost atoms alone moved the mean by at most about 0.25 eV.", "bulk_HSE06_and_r2SCAN_edges_seconds_on_16_CPUs": 103, "structure_relaxed_by_PET_MAD": {"cell_angstrom": [[-3.5, 6.566, 0.0], [-16.764, -6.566, 0.0], [0.0, 0.0, 28.077]], "elements": ["O", "O", "O", "O", "O", "O", "O", "O", "O", "Zr", "Zr", "Zr", "O", "O", "O", "Zr", "Zr", "Zr", "Zr", "Zr", "Zr", "O", "O", "O", "Zr", "Zr", "Zr", "O", "O", "O", "O", "O", "O", "O", "O", "O", "O", "O", "O", "O", "O", "O", "O", "O", "O", "Zr", "Zr", "Zr", "O", "O", "O", "Zr", "Zr", "Zr", "Zr", "Zr", "Zr", "O", "O", "O", "Zr", "Zr", "Zr", "O", "O", "O", "O", "O", "O", "O", "O", "O", "O", "O", "O", "O", "O", "O", "O", "O", "O", "Zr", "Zr", "Zr", "O", "O", "O", "Zr", "Zr", "Zr", "Zr", "Zr", "Zr", "O", "O", "O", "Zr", "Zr", "Zr", "O", "O", "O", "O", "O", "O", "O", "O", "O", "Pd", "Pd", "Pd", "Pd", "Pd", "Pd", "Pd", "Pd", "Pd", "Pd", "Pd", "Pd", "Pd", "Pd", "Pd", "Pd", "Pd", "Pd", "Pd", "Pd", "Pd", "Pd", "Pd", "Pd", "Pd", "Pd", "Pd", "Pd", "Pd", "Pd", "Pd", "Pd", "Pd", "Pd", "Pd", "Pd", "Pd", "Pd", "Pd", "Pd", "Pd", "Pd", "Pd", "Pd", "Pd", "Pd", "Pd", "Pd", "Pd", "Pd", "Pd", "Pd", "Pd", "Pd", "Pd", "Pd", "Pd", "Pd", "Pd", "Pd", "Pd", "Pd", "Pd", "Pd", "Pd", "Pd", "Pd", "Pd", "Pd", "Pd", "Pd", "Pd", "Pd", "Pd", "Pd", "Pd"], "positions_angstrom": [[-11.781, 1.572, 5.5], [-5.027, 1.572, 5.5], [-15.036, -4.994, 5.5], [-8.807, 2.448, 5.938], [-2.052, 2.448, 5.938], [-12.062, -4.118, 5.938], [-6.785, -0.765, 6.017], [-3.531, 5.801, 6.017], [-13.54, -0.765, 6.017], [-6.798, 1.498, 6.373], [-16.807, -5.068, 6.373], [-13.553, 1.498, 6.373], [-6.641, 3.634, 6.358], [-16.65, -2.932, 6.358], [-9.896, -2.932, 6.358], [-8.654, 4.407, 6.643], [-18.663, -2.158, 6.643], [-11.909, -2.158, 6.643], [-5.319, 5.115, 6.913], [-15.328, -1.451, 6.913], [-8.573, -1.451, 6.913], [-3.784, -0.566, 6.698], [-17.293, -0.566, 6.698], [-10.539, -0.566, 6.698], [-10.41, 1.501, 6.938], [-3.656, 1.501, 6.938], [-13.665, -5.064, 6.938], [-10.614, 3.671, 7.44], [-3.859, 3.671, 7.44], [-13.868, -2.895, 7.44], [-8.41, 0.525, 7.634], [-1.655, 0.525, 7.634], [-15.164, 0.525, 7.634], [-12.379, 1.45, 7.989], [-5.624, 1.45, 7.989], [-15.634, -5.116, 7.989], [-8.408, 4.09, 8.623], [-18.417, -2.476, 8.623], [-11.662, -2.476, 8.623], [-5.605, 4.805, 9.0], [-15.614, -1.76, 9.0], [-8.859, -1.76, 9.0], [-10.139, 1.708, 9.226], [-3.384, 1.708, 9.226], [-13.394, -4.858, 9.226], [-6.884, -2.649, 9.546], [-3.63, 3.917, 9.546], [-13.639, -2.649, 9.546], [-6.666, -0.604, 9.634], [-3.412, 5.962, 9.634], [-13.421, -0.604, 9.634], [-8.634, 0.29, 9.808], [-1.88, 0.29, 9.808], [-15.389, 0.29, 9.808], [-12.12, 0.954, 9.969], [-5.365, 0.954, 9.969], [-15.375, -5.611, 9.969], [-7.32, 1.857, 10.13], [-17.34, -4.704, 10.156], [-14.094, 1.857, 10.15], [-7.122, 3.885, 10.241], [-17.147, -2.667, 10.255], [-10.378, -2.679, 10.252], [-3.846, -0.465, 10.554], [-17.343, -0.461, 10.565], [-10.606, -0.463, 10.565], [-11.892, 2.992, 10.802], [-5.133, 2.991, 10.806], [-15.152, -3.556, 10.806], [-9.062, 3.743, 11.146], [-2.331, 3.786, 11.178], [-12.344, -2.776, 11.165], [-1.615, -0.238, 11.779], [-15.133, -0.23, 11.828], [-8.4, -0.125, 11.826], [-12.369, 0.732, 12.175], [-5.603, 0.684, 12.172], [-15.601, -5.87, 12.148], [-6.871, 4.112, 12.376], [-16.897, -2.44, 12.401], [-10.138, -2.442, 12.379], [-3.622, -0.233, 12.709], [-17.126, -0.232, 12.743], [-10.383, -0.218, 12.719], [-10.199, 1.808, 12.998], [-3.43, 1.818, 12.894], [-13.447, -4.746, 12.873], [-12.162, 2.714, 12.981], [-5.402, 2.691, 12.938], [-15.416, -3.87, 12.927], [-8.832, 3.38, 13.157], [-2.08, 3.373, 13.205], [-12.106, -3.186, 13.166], [-7.313, -2.332, 13.245], [-4.108, 4.188, 13.448], [-14.12, -2.38, 13.522], [-3.872, 6.313, 13.387], [-13.896, -0.222, 13.432], [-7.118, -0.275, 13.434], [-7.295, 1.939, 13.724], [-17.252, -4.629, 13.723], [-14.107, 1.96, 13.713], [-5.119, -1.194, 13.837], [-18.699, -1.17, 13.826], [-11.943, -1.161, 13.802], [-2.259, -0.29, 14.199], [-15.835, -0.303, 14.332], [-9.064, -0.49, 14.265], [-19.054, -3.736, 16.01], [-21.686, -2.708, 15.854], [-16.763, -2.036, 15.982], [-19.413, -0.983, 15.966], [-18.683, -6.478, 16.129], [-11.78, -1.301, 15.956], [-14.465, -0.287, 16.096], [-13.657, -5.811, 15.933], [-16.378, -4.773, 15.813], [-9.507, 0.46, 16.037], [-12.151, 1.482, 15.888], [-11.289, -4.079, 15.868], [-14.048, -3.037, 15.835], [-4.609, 1.143, 15.925], [-7.227, 2.191, 15.87], [-9.923, 3.198, 15.942], [-9.043, -2.326, 15.889], [-4.255, -1.617, 15.921], [-6.852, -0.581, 16.12], [-17.949, -4.971, 18.179], [-20.685, -3.908, 18.156], [-15.662, -3.235, 18.119], [-18.36, -2.207, 18.19], [-21.016, -1.161, 18.165], [-10.731, -2.541, 18.12], [-13.386, -1.508, 18.175], [-16.134, -0.459, 18.206], [-15.28, -5.942, 18.098], [-8.48, -0.818, 18.22], [-11.145, 0.244, 18.164], [-13.797, 1.274, 18.18], [-12.98, -4.236, 18.084], [-3.536, -0.11, 18.204], [-6.183, 0.979, 18.179], [-8.857, 1.962, 18.143], [-8.07, -3.559, 18.142], [-6.578, 3.724, 18.067], [-5.762, -1.868, 18.202], [-16.905, -6.194, 20.33], [-19.591, -5.158, 20.33], [-14.627, -4.466, 20.33], [-17.312, -3.43, 20.33], [-19.998, -2.393, 20.33], [-9.663, -3.775, 20.33], [-12.348, -2.739, 20.33], [-15.034, -1.702, 20.33], [-17.72, -0.665, 20.33], [-7.384, -2.047, 20.33], [-10.07, -1.011, 20.33], [-12.755, 0.026, 20.33], [-15.441, 1.063, 20.33], [-2.42, -1.356, 20.33], [-5.106, -0.32, 20.33], [-7.791, 0.717, 20.33], [-10.477, 1.754, 20.33], [-5.513, 2.445, 20.33], [-8.198, 3.482, 20.33], [-18.967, -3.66, 22.577], [-21.653, -2.623, 22.577], [-16.689, -1.932, 22.577], [-19.374, -0.896, 22.577], [-18.56, -6.425, 22.577], [-11.724, -1.241, 22.577], [-14.41, -0.204, 22.577], [-13.596, -5.734, 22.577], [-16.282, -4.697, 22.577], [-9.446, 0.487, 22.577], [-12.132, 1.523, 22.577], [-11.317, -4.006, 22.577], [-14.003, -2.969, 22.577], [-4.482, 1.178, 22.577], [-7.167, 2.214, 22.577], [-9.853, 3.251, 22.577], [-9.039, -2.278, 22.577], [-4.075, -1.587, 22.577], [-6.76, -0.55, 22.577]]}, "structure_relaxed_by_DFT": {"cell_angstrom": [[-3.5, 6.566, 0.0], [-16.764, -6.566, 0.0], [0.0, 0.0, 28.077]], "elements": ["O", "O", "O", "O", "O", "O", "O", "O", "O", "Zr", "Zr", "Zr", "O", "O", "O", "Zr", "Zr", "Zr", "Zr", "Zr", "Zr", "O", "O", "O", "Zr", "Zr", "Zr", "O", "O", "O", "O", "O", "O", "O", "O", "O", "O", "O", "O", "O", "O", "O", "O", "O", "O", "Zr", "Zr", "Zr", "O", "O", "O", "Zr", "Zr", "Zr", "Zr", "Zr", "Zr", "O", "O", "O", "Zr", "Zr", "Zr", "O", "O", "O", "O", "O", "O", "O", "O", "O", "O", "O", "O", "O", "O", "O", "O", "O", "O", "Zr", "Zr", "Zr", "O", "O", "O", "Zr", "Zr", "Zr", "Zr", "Zr", "Zr", "O", "O", "O", "Zr", "Zr", "Zr", "O", "O", "O", "O", "O", "O", "O", "O", "O", "Pd", "Pd", "Pd", "Pd", "Pd", "Pd", "Pd", "Pd", "Pd", "Pd", "Pd", "Pd", "Pd", "Pd", "Pd", "Pd", "Pd", "Pd", "Pd", "Pd", "Pd", "Pd", "Pd", "Pd", "Pd", "Pd", "Pd", "Pd", "Pd", "Pd", "Pd", "Pd", "Pd", "Pd", "Pd", "Pd", "Pd", "Pd", "Pd", "Pd", "Pd", "Pd", "Pd", "Pd", "Pd", "Pd", "Pd", "Pd", "Pd", "Pd", "Pd", "Pd", "Pd", "Pd", "Pd", "Pd", "Pd", "Pd", "Pd", "Pd", "Pd", "Pd", "Pd", "Pd", "Pd", "Pd", "Pd", "Pd", "Pd", "Pd", "Pd", "Pd", "Pd", "Pd", "Pd", "Pd"], "positions_angstrom": [[-11.781, 1.572, 5.5], [-5.027, 1.572, 5.5], [-15.036, -4.994, 5.5], [-8.807, 2.448, 5.938], [-2.052, 2.448, 5.938], [-12.062, -4.118, 5.938], [-6.785, -0.765, 6.017], [-3.531, 5.801, 6.017], [-13.54, -0.765, 6.017], [-6.798, 1.498, 6.373], [-16.807, -5.068, 6.373], [-13.553, 1.498, 6.373], [-6.641, 3.634, 6.358], [-16.65, -2.932, 6.358], [-9.896, -2.932, 6.358], [-8.654, 4.407, 6.643], [-18.663, -2.158, 6.643], [-11.909, -2.158, 6.643], [-5.319, 5.115, 6.913], [-15.328, -1.451, 6.913], [-8.573, -1.451, 6.913], [-3.784, -0.566, 6.698], [-17.293, -0.566, 6.698], [-10.539, -0.566, 6.698], [-10.41, 1.501, 6.938], [-3.656, 1.501, 6.938], [-13.665, -5.064, 6.938], [-10.614, 3.671, 7.44], [-3.859, 3.671, 7.44], [-13.868, -2.895, 7.44], [-8.41, 0.525, 7.634], [-1.655, 0.525, 7.634], [-15.164, 0.525, 7.634], [-12.379, 1.45, 7.989], [-5.624, 1.45, 7.989], [-15.634, -5.116, 7.989], [-8.408, 4.09, 8.623], [-18.417, -2.476, 8.623], [-11.662, -2.476, 8.623], [-5.605, 4.805, 9.0], [-15.614, -1.76, 9.0], [-8.859, -1.76, 9.0], [-10.139, 1.708, 9.226], [-3.384, 1.708, 9.226], [-13.394, -4.858, 9.226], [-6.884, -2.649, 9.546], [-3.63, 3.917, 9.546], [-13.639, -2.649, 9.546], [-6.666, -0.604, 9.634], [-3.412, 5.962, 9.634], [-13.421, -0.604, 9.634], [-8.634, 0.29, 9.808], [-1.88, 0.29, 9.808], [-15.389, 0.29, 9.808], [-12.12, 0.954, 9.969], [-5.365, 0.954, 9.969], [-15.375, -5.611, 9.969], [-7.33, 1.856, 10.133], [-17.35, -4.704, 10.159], [-14.105, 1.855, 10.149], [-7.122, 3.883, 10.24], [-17.15, -2.667, 10.252], [-10.376, -2.682, 10.25], [-3.853, -0.474, 10.537], [-17.356, -0.47, 10.546], [-10.617, -0.474, 10.547], [-11.898, 2.99, 10.786], [-5.135, 2.988, 10.795], [-15.156, -3.561, 10.796], [-9.07, 3.761, 11.139], [-2.339, 3.799, 11.169], [-12.351, -2.772, 11.154], [-1.621, -0.282, 11.754], [-15.146, -0.27, 11.798], [-8.404, -0.182, 11.792], [-12.385, 0.716, 12.157], [-5.608, 0.67, 12.154], [-15.608, -5.886, 12.136], [-6.873, 4.087, 12.366], [-16.896, -2.458, 12.391], [-10.142, -2.471, 12.372], [-3.629, -0.257, 12.695], [-17.136, -0.253, 12.73], [-10.393, -0.241, 12.7], [-10.196, 1.788, 12.902], [-3.425, 1.797, 12.832], [-13.453, -4.76, 12.825], [-12.174, 2.687, 12.991], [-5.412, 2.666, 12.94], [-15.424, -3.885, 12.919], [-8.835, 3.343, 13.138], [-2.079, 3.335, 13.191], [-12.11, -3.213, 13.145], [-7.332, -2.37, 13.274], [-4.123, 4.154, 13.474], [-14.138, -2.405, 13.523], [-3.874, 6.288, 13.355], [-13.901, -0.239, 13.396], [-7.122, -0.303, 13.4], [-7.314, 1.904, 13.675], [-17.275, -4.661, 13.67], [-14.136, 1.923, 13.672], [-5.138, -1.221, 13.794], [-18.71, -1.198, 13.792], [-11.962, -1.191, 13.755], [-2.268, -0.342, 14.165], [-15.841, -0.302, 14.29], [-9.071, -0.487, 14.223], [-19.056, -3.696, 15.973], [-21.72, -2.664, 15.794], [-16.77, -2.029, 15.96], [-19.437, -0.97, 15.929], [-18.674, -6.409, 16.072], [-11.79, -1.268, 15.907], [-14.45, -0.29, 16.06], [-13.677, -5.8, 15.901], [-16.37, -4.761, 15.761], [-9.492, 0.499, 15.988], [-12.139, 1.505, 15.828], [-11.265, -4.056, 15.836], [-14.034, -3.058, 15.788], [-4.605, 1.204, 15.872], [-7.23, 2.213, 15.82], [-9.919, 3.222, 15.916], [-9.039, -2.325, 15.825], [-4.272, -1.579, 15.868], [-6.838, -0.557, 16.08], [-17.932, -4.951, 18.127], [-20.686, -3.878, 18.106], [-15.64, -3.237, 18.072], [-18.358, -2.179, 18.142], [-21.021, -1.151, 18.11], [-10.728, -2.53, 18.07], [-13.375, -1.504, 18.123], [-16.125, -0.444, 18.147], [-15.274, -5.937, 18.054], [-8.484, -0.819, 18.154], [-11.138, 0.253, 18.105], [-13.787, 1.288, 18.124], [-12.966, -4.232, 18.042], [-3.533, -0.091, 18.131], [-6.177, 1.0, 18.127], [-8.841, 1.972, 18.098], [-8.065, -3.547, 18.088], [-6.576, 3.734, 18.013], [-5.748, -1.847, 18.152], [-16.887, -6.181, 20.26], [-19.572, -5.145, 20.26], [-14.608, -4.454, 20.26], [-17.294, -3.417, 20.26], [-19.979, -2.38, 20.26], [-9.644, -3.762, 20.26], [-12.33, -2.726, 20.26], [-15.015, -1.689, 20.26], [-17.701, -0.652, 20.26], [-7.366, -2.035, 20.26], [-10.051, -0.998, 20.26], [-12.737, 0.039, 20.26], [-15.422, 1.076, 20.26], [-2.401, -1.343, 20.26], [-5.087, -0.307, 20.26], [-7.773, 0.73, 20.26], [-10.458, 1.767, 20.26], [-5.494, 2.458, 20.26], [-8.18, 3.494, 20.26], [-18.949, -3.647, 22.507], [-21.634, -2.61, 22.507], [-16.67, -1.919, 22.507], [-19.356, -0.883, 22.507], [-18.541, -6.412, 22.507], [-11.706, -1.228, 22.507], [-14.392, -0.192, 22.507], [-13.577, -5.721, 22.507], [-16.263, -4.684, 22.507], [-9.427, 0.5, 22.507], [-12.113, 1.536, 22.507], [-11.299, -3.993, 22.507], [-13.984, -2.956, 22.507], [-4.463, 1.191, 22.507], [-7.149, 2.227, 22.507], [-9.834, 3.264, 22.507], [-9.02, -2.265, 22.507], [-4.056, -1.574, 22.507], [-6.742, -0.537, 22.507]]}, "run_times": ["search of a film's placings with PET-MAD (184 atoms): 110 s on 16 vCPUs (AMD EPYC).", "r²SCAN+rVV10 relaxation of a slab, 5 runs (76 to 184 atoms): 105 to 673 s each on 16 vCPUs (AMD EPYC, Intel Xeon).", "r²SCAN+rVV10 levels of a slab (184 atoms): 208 s on 16 vCPUs (AMD EPYC)."]}